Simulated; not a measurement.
{"material": "amorphous SiO₂/largely crystalline HfO₂ with an oxide layer of 75% Na and 25% Tb", "family": "dipole layers between amorphous silica and largely crystalline hafnia", "design": {"dopant": "Na", "codopant": "Tb", "share": 25}, "added_cations_1e14_per_cm2": {"Na": 5.44, "Tb": 1.81}, "method": "Learned potentials made this structure. NEP89 quenched the two films, and PET-MAD relaxed them, and then, with every mass set to 25 u, melted the middle of the stack at 5000 K, held it at 3200 K for 4.5 ps, cooled it to 1400 K in 9 ps and then to 100 K, and relaxed it. r²SCAN in our DFT code at 500 eV (PAW, Γ point, dipole correction) then relaxed it for up to 12 steps, towards 0.12 eV/Å. Atoms tagged 0 stayed where the potentials put them, and those tagged 2 moved as one body. The undoped stacks' and crystalline oxides' values were calculated beforehand in our DFT code, with the same PAW files. A threshold shift is the vacuum step of a blank, which is the same stack with a layer of HfO₂, less this stack's. The learned potential is poor for open 4f shells, so it melted Y in place of Tb, and only the DFT relaxation tells the two apart. There Tb is trivalent, with its 4f electrons held in the core, so their levels are left out of the gap.", "check_against_measurements": "This method missed its check: for six elements, differences between mean shifts were 0.32 V off, where 0.25 was allowed and predicting no change gives 0.44. That supports a large change's direction, and not its size. The other quantities are unchecked. No measured shift was compared for Na. No measured shift was compared for Tb.", "limits": "There is no silicon channel, gate metal or fixed charge, and the layer was put at the interface by hand. The potentials have no explicit long-range electrostatics. PET-MAD's energies favour large dipoles more than r²SCAN's do, so it probably exaggerates differences between layers. The slab's free faces can set its gap. The melt's height is fixed by an assumed volume for each oxide, which the added thickness mostly repeats.", "note": "This is one small glass. Its step scatters from glass to glass by 0.6 to 1.2 V, depending on the layer, so only the mean of many is a prediction. A state's shares are as our DFT code divides it among the atoms, and another division would give other shares.", "caution": "Some of these results are doubtful; see the notes after them.", "zero_of_the_shifts": "The blank only adds HfO₂ to HfO₂, which should shift nothing, yet its vacuum step lies 0.26 ± 0.05 V from that of the stack with no layer, for an unknown cause. So the zero of these shifts is unsure by about that much, and those from the blank were mostly more negative than the measured ones.", "threshold_shift_of_all_cells_V": {"mean": -1.317, "standard_error": 0.083, "cells": 126, "mean_from_the_stack_with_no_layer": -1.059}, "r2SCAN": {"vacuum_step_hafnia_less_silica_eV": -2.79, "slab_gap_eV": 2.065, "highest_filled_state_shares": {"Si": 0.05, "O": 0.94, "Hf": 0.0, "Na": 0.01, "Tb": 0.0}, "lowest_empty_state_shares": {"Si": 0.0, "O": 0.44, "Hf": 0.56, "Na": 0.0, "Tb": 0.0}, "threshold_shift_V": 1.25, "largest_force_left_eV_per_angstrom": 0.041, "dopants": {"Na": {"effective_coordination_number": 3.38, "oxygen_bond_angstrom": 2.365, "share_of_its_oxygens_on_Si": 0.94, "share_of_its_oxygens_on_Hf": 0.11}, "Tb": {"effective_coordination_number": 4.21, "oxygen_bond_angstrom": 2.217, "share_of_its_oxygens_on_Si": 0.62, "share_of_its_oxygens_on_Hf": 0.5}}, "Si_O_Si_bridges": 40, "oxygens_on_one_Si": 16, "O_O_bonds": 0}, "structure_from_the_learned_potentials": {"cell_angstrom": [10.5, 10.5, 29.0], "elements": "Si O Si O O O O Si Si Si O Si Si O O O O O Si O O O Si Si O O Si O O Si Si O Si O O O O O Si O O Si O O O O O Si Si O O O O Si Si O O O O O O Si Si O O O O Si O Si O O O Hf Hf O Hf Hf O Hf Hf O O O O O O O O O Hf Hf Hf O O O O O O O Hf Hf Hf Hf O O O O Hf O O O Hf O O Hf O O O O O Hf O O O O O Hf O O O O Hf O Hf Hf Hf Hf O O O O O Hf O O O Na O Na Na O Na Tb O Na Na Tb", "tags": "11111001000011011001110101010110000100111000010100101100000111001011101122211121121121111122211112121112121211111212221211212212111211111211122111111111111111", "positions_angstrom": [[6.704, 5.322, 9.776], [7.904, 5.507, 15.355], [2.167, 6.38, 11.903], [3.985, 1.075, 12.588], [7.148, 0.893, 9.664], [4.228, 0.771, 6.181], [3.615, 0.023, 8.536], [10.299, 6.826, 10.254], [8.544, 1.323, 6.297], [1.654, 8.799, 6.801], [7.317, 7.693, 6.278], [6.32, 3.353, 6.333], [9.256, 4.759, 14.837], [4.342, 7.603, 9.416], [10.498, 6.438, 8.722], [6.93, 6.047, 11.161], [9.25, 7.944, 10.683], [3.289, 8.769, 6.632], [4.272, 9.977, 7.151], [10.422, 9.557, 12.599], [2.954, 10.011, 14.51], [2.776, 2.938, 11.25], [1.027, 1.058, 6.012], [6.449, 2.373, 9.399], [3.034, 5.487, 8.198], [5.164, 5.001, 9.408], [7.544, 6.204, 6.921], [3.242, 5.721, 10.929], [8.376, 9.32, 8.161], [4.249, 2.457, 11.69], [10.43, 4.478, 12.04], [3.107, 3.1, 7.307], [0.102, 6.146, 7.142], [7.594, 2.522, 5.748], [7.888, 10.376, 5.881], [2.769, 2.181, 14.745], [9.104, 5.886, 6.614], [1.35, 9.315, 8.343], [3.762, 0.896, 14.229], [9.508, 10.462, 10.298], [1.191, 7.28, 10.964], [2.081, 4.222, 7.842], [1.308, 1.248, 7.618], [0.946, 4.78, 6.835], [2.177, 1.953, 5.234], [2.641, 7.265, 13.145], [8.712, 1.345, 7.941], [9.23, 9.39, 11.567], [7.343, 9.203, 6.881], [6.665, 4.953, 6.34], [7.291, 3.725, 9.869], [1.139, 9.95, 5.754], [7.73, 9.372, 12.121], [3.942, 6.091, 9.454], [8.544, 0.18, 9.065], [5.803, 9.532, 7.273], [6.145, 2.661, 7.811], [0.892, 7.412, 6.493], [7.179, 6.339, 8.5], [9.861, 5.389, 10.864], [1.329, 3.559, 9.154], [1.444, 2.606, 10.452], [2.012, 0.276, 8.729], [4.918, 3.121, 5.496], [8.148, 8.924, 15.481], [10.025, 1.533, 5.652], [1.615, 0.98, 10.131], [9.322, 8.66, 16.463], [5.151, 2.195, 10.375], [3.613, 2.255, 6.007], [1.336, 5.103, 12.605], [0.203, 2.968, 11.479], [2.101, 9.605, 21.917], [9.107, 7.934, 23.047], [0.368, 5.497, 21.439], [0.276, 6.239, 19.453], [9.107, 2.609, 20.869], [9.341, 2.618, 17.112], [9.116, 4.508, 21.944], [4.084, 5.661, 17.401], [5.71, 7.96, 19.329], [7.357, 6.689, 23.175], [5.646, 9.795, 18.201], [7.359, 1.063, 20.639], [5.605, 1.542, 22.621], [0.364, 8.85, 19.676], [7.462, 9.0, 19.682], [5.707, 7.043, 17.534], [2.045, 6.733, 17.513], [5.66, 1.77, 18.859], [3.848, 0.206, 22.454], [7.349, 0.206, 22.466], [5.604, 7.942, 23.041], [2.064, 1.7, 18.838], [3.851, 3.587, 20.388], [9.289, 3.184, 15.222], [0.715, 3.675, 17.434], [3.859, 9.128, 23.757], [9.183, 1.623, 18.94], [9.107, 1.538, 22.637], [0.464, 0.212, 18.696], [2.142, 2.318, 16.779], [3.901, 0.241, 18.757], [3.867, 5.5, 21.437], [3.813, 6.234, 19.412], [2.106, 1.542, 22.619], [5.811, 4.417, 17.631], [2.096, 7.035, 21.24], [7.289, 5.689, 17.316], [3.851, 1.047, 20.631], [0.047, 5.566, 15.438], [3.89, 8.812, 19.722], [2.106, 2.595, 20.823], [5.618, 4.514, 21.934], [9.277, 4.665, 13.191], [0.346, 0.204, 22.464], [5.598, 7.034, 21.235], [3.857, 6.687, 23.178], [5.528, 3.742, 15.162], [0.353, 9.124, 23.766], [4.8, 3.624, 12.621], [7.293, 0.432, 18.675], [7.346, 9.127, 23.766], [2.181, 9.675, 18.154], [2.116, 4.512, 21.936], [0.358, 6.683, 23.184], [7.38, 3.6, 20.412], [7.372, 5.498, 21.437], [0.355, 3.567, 20.429], [7.464, 1.654, 16.925], [0.35, 1.19, 16.787], [5.606, 9.607, 21.905], [5.57, 2.387, 16.509], [9.195, 9.666, 17.867], [0.269, 5.592, 17.456], [9.1, 7.877, 19.394], [5.614, 2.623, 20.801], [2.103, 7.937, 23.046], [0.338, 8.651, 15.925], [7.433, 6.359, 19.421], [0.409, 0.984, 20.632], [9.11, 7.031, 21.239], [9.101, 9.601, 21.92], [2.152, 7.821, 19.286], [3.862, 1.306, 17.042], [9.144, 7.186, 17.409], [8.891, 4.508, 17.777], [6.94, 10.16, 14.069], [3.256, 3.973, 16.727], [0.188, 0.088, 14.498], [7.899, 7.171, 12.819], [3.803, 6.34, 15.55], [2.051, 9.498, 11.887], [2.33, 7.999, 15.158], [5.235, 1.023, 14.928], [6.947, 4.157, 12.501], [6.262, 8.335, 10.351], [3.732, 4.38, 14.335]]}, "structure_after_r2SCAN": {"cell_angstrom": [10.5, 10.5, 29.0], "elements": "Si O Si O O O O Si Si Si O Si Si O O O O O Si O O O Si Si O O Si O O Si Si O Si O O O O O Si O O Si O O O O O Si Si O O O O Si Si O O O O O O Si Si O O O O Si O Si O O O Hf Hf O Hf Hf O Hf Hf O O O O O O O O O Hf Hf Hf O O O O O O O Hf Hf Hf Hf O O O O Hf O O O Hf O O Hf O O O O O Hf O O O O O Hf O O O O Hf O Hf Hf Hf Hf O O O O O Hf O O O Na O Na Na O Na Tb O Na Na Tb", "tags": "11111001000011011001110101010110000100111000010100101100000111001011101122211121121121111122211112121112121211111212221211212212111211111211122111111111111111", "positions_angstrom": [[6.727, 5.286, 9.753], [8.205, 5.143, 15.402], [2.29, 6.206, 11.886], [4.228, 0.824, 12.459], [7.164, 0.876, 9.685], [4.228, 0.771, 6.181], [3.615, 0.023, 8.536], [10.405, 6.785, 10.265], [8.544, 1.323, 6.297], [1.654, 8.799, 6.801], [7.317, 7.693, 6.278], [6.32, 3.353, 6.333], [9.521, 4.432, 14.788], [4.314, 7.552, 9.554], [10.498, 6.438, 8.722], [6.98, 5.997, 11.141], [9.407, 7.943, 10.684], [3.289, 8.769, 6.632], [4.272, 9.977, 7.151], [10.724, 9.565, 12.441], [3.342, 9.742, 14.448], [2.834, 2.776, 11.443], [1.027, 1.058, 6.012], [6.456, 2.337, 9.365], [3.034, 5.487, 8.198], [5.207, 4.973, 9.333], [7.544, 6.204, 6.921], [3.316, 5.496, 10.905], [8.376, 9.32, 8.161], [4.363, 2.262, 11.62], [10.512, 4.389, 11.995], [3.107, 3.1, 7.307], [0.102, 6.146, 7.142], [7.594, 2.522, 5.748], [7.888, 10.376, 5.881], [3.159, 1.876, 14.676], [9.104, 5.886, 6.614], [1.35, 9.315, 8.343], [4.133, 0.609, 14.094], [9.58, 10.48, 10.241], [1.331, 7.146, 10.965], [2.081, 4.222, 7.842], [1.308, 1.248, 7.618], [0.946, 4.78, 6.835], [2.177, 1.953, 5.234], [2.872, 7.041, 13.119], [8.712, 1.345, 7.941], [9.44, 9.411, 11.524], [7.343, 9.203, 6.881], [6.665, 4.953, 6.34], [7.293, 3.677, 9.881], [1.139, 9.95, 5.754], [7.98, 9.382, 12.167], [3.968, 6.028, 9.453], [8.544, 0.18, 9.065], [5.803, 9.532, 7.273], [6.145, 2.661, 7.811], [0.892, 7.412, 6.493], [7.179, 6.339, 8.5], [9.908, 5.37, 10.895], [1.463, 3.554, 9.228], [1.557, 2.556, 10.494], [2.012, 0.276, 8.729], [4.918, 3.121, 5.496], [8.56, 8.512, 15.414], [10.025, 1.533, 5.652], [1.683, 0.952, 10.145], [9.746, 8.256, 16.38], [5.072, 2.115, 10.194], [3.613, 2.255, 6.007], [1.4, 4.994, 12.589], [0.258, 2.891, 11.44], [2.572, 9.169, 21.818], [9.578, 7.498, 22.948], [0.838, 5.061, 21.339], [0.738, 5.816, 19.367], [9.579, 2.172, 20.765], [9.786, 2.231, 16.991], [9.587, 4.072, 21.845], [4.514, 5.281, 17.299], [6.179, 7.572, 19.255], [7.828, 6.253, 23.076], [6.109, 9.387, 18.104], [7.837, 0.633, 20.545], [6.076, 1.106, 22.522], [0.831, 8.445, 19.571], [7.931, 8.601, 19.597], [6.151, 6.638, 17.494], [2.476, 6.346, 17.423], [6.125, 1.344, 18.786], [4.319, -0.23, 22.355], [7.82, -0.23, 22.366], [6.075, 7.506, 22.941], [2.516, 1.288, 18.743], [4.322, 3.149, 20.303], [9.606, 2.845, 15.131], [1.134, 3.277, 17.3], [4.33, 8.692, 23.658], [9.641, 1.223, 18.831], [9.578, 1.102, 22.538], [0.924, -0.197, 18.573], [2.586, 1.941, 16.687], [4.371, -0.161, 18.644], [4.338, 5.065, 21.338], [4.233, 5.8, 19.328], [2.577, 1.106, 22.52], [6.219, 3.985, 17.571], [2.567, 6.599, 21.141], [7.704, 5.254, 17.328], [4.311, 0.607, 20.534], [0.345, 5.189, 15.378], [4.351, 8.398, 19.627], [2.578, 2.16, 20.726], [6.088, 4.078, 21.835], [9.38, 4.468, 13.165], [0.817, -0.232, 22.365], [6.069, 6.598, 21.135], [4.328, 6.251, 23.078], [5.866, 3.423, 15.085], [0.824, 8.688, 23.666], [5.084, 3.35, 12.533], [7.756, 0.035, 18.56], [7.818, 8.691, 23.666], [2.655, 9.265, 18.037], [2.587, 4.076, 21.836], [0.828, 6.247, 23.085], [7.851, 3.17, 20.317], [7.843, 5.062, 21.338], [0.829, 3.133, 20.339], [7.898, 1.255, 16.814], [0.8, 0.797, 16.677], [6.077, 9.171, 21.806], [6.005, 2.032, 16.37], [9.638, 9.276, 17.776], [0.695, 5.194, 17.35], [9.568, 7.475, 19.316], [6.088, 2.187, 20.707], [2.574, 7.501, 22.946], [0.761, 8.287, 15.853], [7.897, 5.951, 19.371], [0.865, 0.545, 20.531], [9.581, 6.595, 21.14], [9.572, 9.165, 21.82], [2.612, 7.402, 19.194], [4.325, 0.953, 16.96], [9.595, 6.798, 17.345], [9.334, 4.09, 17.732], [7.415, 9.968, 14.179], [3.637, 3.629, 16.66], [0.655, -0.233, 14.421], [8.111, 7.122, 12.685], [4.241, 6.012, 15.48], [2.337, 9.288, 11.646], [2.793, 7.736, 15.133], [5.614, 0.732, 14.772], [7.189, 4.001, 12.316], [6.358, 8.234, 10.285], [4.05, 4.087, 14.251]]}, "notes_on_the_results": {"known_limit": "Where our DFT code holds a lanthanide's 4f shell in the core, it uses pslibrary's PAW files with an added f projector. That projector was set by agreement with VASP, so a repeat in VASP isn't wholly independent. "}, "run_times": ["melt and quench of 2 cells with the learned potential PET-MAD, 64 runs (158 atoms): 2,491 to 6,196 s each on 4 vCPUs (AMD EPYC, Intel Xeon).", "r²SCAN relaxation in our DFT code, 127 runs (158 atoms): 100 to 1,220 s each on 16 vCPUs (AMD EPYC, Intel Xeon).", "HSE06 single point in our DFT code, 4 runs (158 atoms): 748 to 918 s each on 16 vCPUs (Intel Xeon)."]}